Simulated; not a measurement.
{"formula": "Nb5Pd4As4", "space_group": "I4/m", "property": "orbital make-up of the electronic states", "method": {"name": "r²SCAN, with Löwdin's projections of the states", "program": "our DFT code", "known_error": "In our tests on 61 crystals, our DFT code and VASP agreed within 0.05 eV on a centre and 1 point on a share nine times in ten, but another choice of orbitals often changes a share by 10 to 60% of itself, and typically moves a centre by 0.1 eV, or by 0.3 for an early metal's d and 0.7 for a metal's p."}, "notes": ["Our DFT code projects the states on free atoms' orbitals, made orthogonal by Löwdin's method, and our own script averages over energy, so counts and shares are approximate.", "A shell's centre is the mean energy of the middle 80% of its filled states, over all its element's atoms, and its marks are the means around their 10% and 90% points. Its count includes its share of the bonds, so a formally empty shell has one too.", "Energies are from the Fermi level, and states are counted down to −12 eV, or −17 for Nb 4d, As 4s and As 4p. A shell may have gaps between its marks, so its centre is a mean and needn't be a level. Weight in a distant band can pull a mark far out, and the centre too.", "Densities of states are of both spins, and are converged to about 5%, except beside narrow peaks and in dips. Those at the Fermi level are averaged over about 0.1 eV, so beside a steep edge they take in its tail.", "The rest of the states lies in shells that aren't named, such as most elements' outer s, or in no orbital, as between the atoms. Most metals' empty p shells aren't projected on, so their neighbours' counts and shares take in part of that weight."], "values": {"filled_shells": {"Nb 4d": {"electrons_per_atom": 4.3, "centre_eV": -2.69, "lower_mark_eV": -6.7, "upper_mark_eV": -0.5}, "Pd 4d": {"electrons_per_atom": 9.2, "centre_eV": -3.56, "lower_mark_eV": -5.7, "upper_mark_eV": -1.5}, "As 4s": {"electrons_per_atom": 1.4, "centre_eV": -12.78, "lower_mark_eV": -13.3, "upper_mark_eV": -8.9}, "As 4p": {"electrons_per_atom": 3.6, "centre_eV": -5.02, "lower_mark_eV": -6.8, "upper_mark_eV": -1.7}}, "states_at_the_fermi_level_per_eV_per_atom": 0.41, "mean_states_per_eV_per_atom_in_ranges_from_the_fermi_level": {"−1.5 to 0 eV": 0.58, "−0.3 to 0 eV": 0.46, "0 to 0.3 eV": 0.41, "0 to 1.5 eV": 0.59}, "shares_at_the_fermi_level_percent": {"Nb 4d": 67, "Pd 4d": 19, "As 4p": 7, "As 4s": 1, "the rest": 6}, "states_at_the_fermi_level_per_eV_per_atom_of_its_element": {"Nb 4d": 0.72, "Pd 4d": 0.25, "As 4s": 0.015, "As 4p": 0.098}}, "structure": {"cell": {"a": 10.549, "c": 3.78}, "sites": [["Nb", "2a", 0, 0, 0], ["Nb", "8h", 0.3119, 0.3819, 0], ["Pd", "8h", 0.1112, 0.5963, 0], ["As", "8h", 0.0659, 0.2444, 0]], "relaxed_in": "r²SCAN", "starting_structure": "a measured one from the Crystallography Open Database"}, "ground_state": {"method": "r²SCAN", "program": "our DFT code", "energy_above_hull_meV_per_atom": 77, "magnetic_order": "none"}, "notes_on_the_results": {"notes": ["Within 1.5 eV of the Fermi level the density of states, per eV and atom and averaged over about 0.1 eV, is highest (0.79) at +0.75 eV. Within 1.5 eV of the Fermi level it is lowest (0.40) at +0.10 eV."]}, "run_times": {"this_property": ["Our DFT code, r²SCAN single point with density of states (13 atoms, 10×10×10 k-mesh, 18×18×18 k-mesh for the density of states): 2.0 min on 16 vCPUs (AMD EPYC)."]}}